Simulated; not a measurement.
{"formula": "SrGeO3", "space_group": "C2/c", "property": "Seebeck coefficient against doping and temperature", "of": {"carriers": "electrons"}, "method": {"name": "Boltzmann equation at a constant relaxation time, on r²SCAN's bands with spin–orbit coupling", "program": "The DFT code and BoltzTraP2 26.3.1", "known_error": "In our only tests with gaps over 1 eV in r²SCAN, on three oxides and TiCoSb, whose gaps reach 2.2 eV, it fell short of all 14 measured coefficients, typically by a third. Our checks add no k-points between the lines that a note describes, so a value can occasionally be off by several times what they show, above all where many bands cross near an edge, as in a supercell."}, "notes": ["Each mass is that of one parabolic band with as many electrons and the same conductivity or Seebeck coefficient.", "The values without an axis are for grains of all orientations side by side. In so low a symmetry the axes are the conductivity's principal ones, which are found anew at each doping and temperature.", "While one sign of carrier conducts, the coefficient depends on how the relaxation time changes with energy, and not on its length. The second set of values has scattering in proportion to the density of states, which in doped crystals missed measurements by more, nearly always falling short, and sometimes had the wrong sign.", "The highest power factor is sought among the dopings of 10¹⁷ to 10²¹ per cm³ that give the coefficient the carriers' own sign, and leave the Fermi level within 0.5 eV of the gap.", "Doping only moves the Fermi level in the static crystal's bands, which is crude at 10²¹ per cm³. Phonon drag and polarons are left out, and whether the crystal can be so doped or so heated isn't calculated.", "The remaining notes are on the crystal's structure and ground state.", "The gap in r²SCAN is typically 20 to 30% too narrow, by our tests."], "caution": "Some of these results are doubtful; see the notes after them.", "structure": {"cell": {"a": 12.563, "b": 7.273, "c": 11.265, "beta": 111.34}, "sites": [["Sr", "4c", 0.25, 0.25, 0], ["Sr", "8f", 0.0858, 0.2437, 0.4993], ["Ge", "4e", 0, 0.8433, 0.25], ["Ge", "8f", 0.1295, 0.4525, 0.2464], ["O", "4e", 0, 0.3505, 0.25], ["O", "8f", 0.0506, 0.0612, 0.899], ["O", "8f", 0.1161, 0.3011, 0.7486], ["O", "8f", 0.1252, 0.4067, 0.0951], ["O", "8f", 0.2277, 0.4038, 0.3944]], "relaxed_in": "r²SCAN", "starting_structure": "a measured one from the Crystallography Open Database"}, "values": {"net_doping_per_cm3": [1e+18, 1e+19, 1e+20, 1e+21], "seebeck_coefficient_microvolt_per_K": {"300 K": [-391, -201, -63, null], "600 K": [-481, -286, -116, null], "900 K": [-535, -338, -156, null]}, "seebeck_coefficient_with_scattering_by_density_of_states_microvolt_per_K": {"300 K": [-346, -161, -39, null], "600 K": [-433, -240, -79, null], "900 K": [-484, -289, -112, null]}, "seebeck_coefficient_by_axis_microvolt_per_K": {"best conducting": {"300 K": [-391, -201, -63, null], "600 K": [-481, -286, -115, null], "900 K": [-534, -338, -156, null]}, "second": {"300 K": [-391, -201, -63, null], "600 K": [-481, -286, -116, null], "900 K": [-535, -339, -157, null]}, "third": {"300 K": [-391, -201, -63, null], "600 K": [-481, -286, -116, null], "900 K": [-535, -339, -157, null]}}, "conductivity_over_relaxation_time_1e18_per_ohm_m_s": {"300 K": [0.061, 0.61, 5.8, null], "600 K": [0.059, 0.59, 5.7, null], "900 K": [0.057, 0.57, 5.5, null]}, "conductivity_over_relaxation_time_by_axis_1e18_per_ohm_m_s": {"best conducting": {"300 K": [0.062, 0.62, 5.8, null], "600 K": [0.06, 0.6, 5.7, null], "900 K": [0.058, 0.58, 5.6, null]}, "second": {"300 K": [0.061, 0.61, 5.8, null], "600 K": [0.059, 0.59, 5.6, null], "900 K": [0.057, 0.57, 5.5, null]}, "third": {"300 K": [0.061, 0.6, 5.7, null], "600 K": [0.059, 0.59, 5.6, null], "900 K": [0.057, 0.57, 5.5, null]}}, "fermi_level_above_the_conduction_band_bottom_eV": {"300 K": [-0.05, 0.02, 0.17, null], "600 K": [-0.16, -0.03, 0.15, null], "900 K": [-0.29, -0.1, 0.13, null]}, "conductivity_mass_in_electron_masses": {"300 K": [0.46, 0.46, 0.49, null], "600 K": [0.47, 0.48, 0.5, null], "900 K": [0.49, 0.49, 0.51, null]}, "seebeck_mass_in_electron_masses": {"300 K": [0.45, 0.45, 0.46, null], "600 K": [0.45, 0.46, 0.46, null], "900 K": [0.46, 0.46, 0.47, null]}, "highest_power_factor_over_relaxation_time_1e10_W_per_m_K2_s": {"300 K": 2.8, "600 K": 7.6, "900 K": 14}, "doping_at_that_power_factor_per_cm3": {"300 K": 3e+19, "600 K": 8e+19, "900 K": 1e+20}, "seebeck_coefficient_at_that_power_factor_microvolt_per_K": {"300 K": -130, "600 K": -132, "900 K": -136}, "gap_of_these_bands_eV": 4.13}, "ground_state": {"method": "r²SCAN", "program": "dft", "energy_above_hull_meV_per_atom": 0, "magnetic_order": "none"}, "notes_on_the_results": {"notes": ["The bands have a gap of 4.13 eV, against a gap of 4.13 eV without spin–orbit coupling.", "Within 0.3 eV of their bottom, the conduction bands have minima at Γ (one valley).", "The sums count the calculated bands' states within 1.2 eV of the band edges, with BoltzTraP2's limit on the Fermi function's argument (fd._FD_XMAX) set to 60. For the second set, our script finds the mean squared velocity at each energy in bins of 0.005 meV, on up to eight randomly shifted k-meshes.", "BoltzTraP2 interpolated the bands from 378 k-points that symmetry leaves distinct, and misses further points near the edges by about 1 meV. The crystal's lattice planes lie up to 10.5 Å apart, so each k-point near a band edge was put on a line of 12 across the zone, at right angles to those planes. As a check, the sums were repeated with lines of half as many, and with a Fourier series that is smoother from one line to the next, each time with other random shifts. That changes the given tables of Seebeck coefficients and conductivities by 5% or less, with a coefficient's size taken as at least 86 μV/K and at most 500.", "A null Seebeck coefficient at one doping is where the Fermi level would lie over 0.5 eV beyond the gap, which wasn't calculated."]}, "run_times": {"this_property": ["r²SCAN+SOC single point with band energies, 4 runs (30 atoms, 24 k-points): from 28 s (bands at 24 k-points) to 5.9 min (bands at 117 k-points) on 16 vCPUs, summing to 11 min.", "r²SCAN+SOC single point with band energies (30 atoms, 24 k-points, bands at 47 k-points): 5 s on one H100 GPU.", "BoltzTraP2, band interpolation and Boltzmann transport, 3 runs (30 atoms, 26 bands): from 29 s to 41 s (both of those: 378 irreducible k-points) on 4 vCPUs (AMD EPYC), summing to 1.7 min.", "BoltzTraP2, band interpolation and search for valleys (30 atoms, 26 bands, 150 irreducible k-points): 3 s on 4 vCPUs (AMD EPYC).", "Together these used 3.1 vCPU-hours and 5 s of an H100."]}}